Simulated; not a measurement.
{"formula": "K2FeCl5·H2O", "space_group": "Pnma", "property": "magnetic ordering temperature, exchange couplings and magnons", "method": {"name": "r²SCAN+U (U = 2.5 eV on Fe) fit to collinear orders' energies, with a classical Monte Carlo", "program": "The DFT code and UppASD 6.0.2", "known_error": "On oxides and fluorides with a U it was mostly too low, and came within a quarter of the measured ordering temperature for 7 of 9 in our first test but only 1 of 11 in a second, where it gave 0.1 to 2 times the measured one, and it was far too high for a ferromagnetic iodide."}, "notes": ["The couplings are from the energies of collinear orders, with the relaxed crystal held. 12 runs were made, in cells of up to 88 atoms. The k-meshes have 6 to 12 points.", "The magnons are from linear spin-wave theory without anisotropy.", "The Curie–Weiss temperature is much rougher than an ordering temperature, and can have the wrong sign where couplings compete.", "A coupling's neighbours are the number of such pairs that an atom of its first site has, on average.", "With the same couplings, quantum spins S would have mean-field and Curie–Weiss temperatures (S + 1)/S times as large as these classical ones.", "With a U the couplings and magnons may still be too strong. Classical spins order too low, which can hide that in the temperature.", "The remaining notes are on the crystal's structure and ground state.", "In our tests on five chlorides and bromides, the gap in r²SCAN with a U was up to 1.5 eV too narrow.", "r²SCAN+U can choose the wrong magnetic order, or give one to a crystal that really has none."], "values": {"neel_temperature_K": 16, "mean_field_temperature_K": 25, "curie_weiss_temperature_K": -38, "model_keeps_the_order": true, "magnon_bandwidth_meV": 3.3, "fastest_magnon_speed_km_per_s": 2.3, "slowest_magnon_speed_km_per_s": 0.69, "mean_spins_with_what_they_induce_μB": {"Fe": 5.0}, "chief_couplings": [{"pair": "Fe–Fe", "distance_Å": 6.26, "neighbours": 2, "spins": "opposed", "J_meV": -2.02}, {"pair": "Fe–Fe", "distance_Å": 6.85, "neighbours": 2, "spins": "parallel", "J_meV": -0.58}, {"pair": "Fe–Fe", "distance_Å": 7.09, "neighbours": 4, "spins": "opposed", "J_meV": -0.5}, {"pair": "Fe–Fe", "distance_Å": 7.15, "neighbours": 2, "spins": "opposed", "J_meV": -1.05}, {"pair": "Fe–Fe", "distance_Å": 7.33, "neighbours": 2, "spins": "parallel", "J_meV": -0.2}]}, "measured": ["The measured magnetic order is antiferromagnetic, by neutron scattering (quoted by Ackermann et al., arXiv:1408.3997, 2014).", "A real order can be non-collinear, or repeat over a longer distance than any of the few arrangements that are calculated.", "Measured: Néel temperature 14.1 K (single crystal, deuterated (D2O in place of H2O))."], "structure": {"cell": {"a": 13.613, "b": 9.428, "c": 7.325}, "sites": [["K", "8d", 0.1497, 0.0022, 0.1304], ["Fe", "4c", 0.3906, 0.25, 0.1947], ["O", "4c", 0.0167, 0.25, 0.4608], ["H", "8d", 0.0371, 0.1664, 0.5301], ["Cl", "4c", 0.2495, 0.25, 0.3797], ["Cl", "4c", 0.2923, 0.25, 0.9232], ["Cl", "4c", 0.4924, 0.25, 0.4654], ["Cl", "8d", 0.1008, 0.4973, 0.6912]], "relaxed_in": "r²SCAN+U (U = 2.5 eV on Fe)", "starting_structure": "a measured one from the Crystallography Open Database"}, "ground_state": {"method": "r²SCAN+U", "program": "dft", "energy_above_hull_meV_per_atom": 0, "magnetic_order": "antiferromagnetic"}, "notes_on_the_results": {"notes": ["They are fitted to E = −Σ J e·e over pairs of unit vectors, so a positive J favours parallel spins. There are 5 couplings, out to 7.3 Å, which take in those of longer bonds. The fit misses the energies by 0.05 meV per spin, where those energies span 8.2 meV per spin.", "All of one atom's couplings add up to: Fe +6.58 meV. In such a sum each counts as positive where it favours this order. In the model, parallel spins lie 8.1 meV per spin above this order, with the structure held.", "In the model this order is stable against every small turn, so no spiral, canting or other order lies lower."]}, "run_times": {"this_property": ["r²SCAN+U single point, 12 runs (spin-polarised): from 16 s (44 atoms, 12 k-points) to 38 s (88 atoms, 8 k-points) on 16 vCPUs (AMD EPYC), summing to 5.7 min.", "UppASD, classical Heisenberg Monte Carlo temperature scan with the model's ground state and spin waves (4 spins and 24 couplings per cell, supercells of some thousands of spins): 32 s on 16 vCPUs (AMD EPYC).", "Together these used 99 vCPU-minutes."]}}